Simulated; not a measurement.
{"formula": "Sc4IrGa3", "space_group": "P4/mmm", "property": "relaxed structure and formation energy", "method": {"name": "r²SCAN", "program": "dft", "known_error": "On alloys and other crystals with few anions or none in our tests, it missed measured formation enthalpies by 0.05 eV per atom and volumes by 1.5% on average. Its competing phases and elements may have used any of our builds. Put on one zero, their energies agreed within 0.13 meV per atom in nine of ten, but about one magnetic run in fifty ended in another state."}, "notes": ["The values with spin–orbit coupling rest on a further run, with no atom moved. All the others leave it out.", "The hull is built from a list of measured and predicted phases of these elements, in the same method. Most of those were relaxed by a learned potential and then loosely by DFT, which in a few left the potential's cell as it was.", "In our tests the cohesive energies of 22 transition metals missed by 0.4 eV per atom on average, and a compound carries its elements' errors in proportion.", "The states at the Fermi level are averaged over about 0.1 eV.", "A label such as Sc1 counts that element's sites, in the structure's order.", "The formation energy is relative to hcp Sc (ferromagnetic in r²SCAN, unlike the real metal; the moments lower that metal by about 40 meV per Sc atom), fcc Ir and α-Ga.", "Our list of phases has no other structure of this formula, so none was compared."], "caution": "Some of these results are doubtful; see the notes after them.", "values": {"formation_energy_eV_per_atom": -0.764, "energy_above_hull_meV_per_atom": 29, "cohesive_energy_eV_per_atom": 4.73, "band_gap_eV": 0.0, "states_at_fermi_level_per_eV_per_atom": 0.43, "unenhanced_sommerfeld_coefficient_mJ_per_K2_per_mol_of_atoms": 1.02, "density_g_per_cm3": 6.66, "volume_Å3_per_atom": 18.11, "magnetic_order": "none", "formation_energy_with_spin_orbit_eV_per_atom": -0.759, "band_gap_with_spin_orbit_eV": 0.0, "states_at_fermi_level_with_spin_orbit_per_eV_per_atom": 0.44, "dimensions_of_bonding": 3, "is_polar": false, "nearest_neighbours_Å": {"Sc–Ir": 2.8, "Sc–Ga": 2.88}, "neighbours": {"Sc1": "4 Ir at 2.80 Å, 4 Ga at 2.88 Å and 6 Sc (1 at 3.08, 4 at 3.31 and 1 at 3.37 Å)", "Sc2": "8 Ga (4 at 2.89 and 4 at 2.90 Å) and 6 Sc (4 at 3.31, 1 at 3.37 and 1 at 3.42 Å)", "Ir": "8 Sc at 2.80 Å and 2 Ga at 3.21 Å", "Ga1": "8 Sc at 2.90 Å and 6 Ga (4 at 3.31 and 2 at 3.40 Å)", "Ga2": "8 Sc (4 at 2.88 and 4 at 2.89 Å), 1 Ir at 3.21 Å and 5 Ga (4 at 3.31 and 1 at 3.40 Å)"}, "shortest_distances_of_other_pairs_Å": {"Ir–Ir": 3.31}, "lowest_mixture_of_other_formulas": [{"formula": "ScGa", "space_group": "Cmcm", "share_of_atoms": 0.75, "formation_energy_eV_per_atom": -0.683, "structure_is_from": "the Materials Project"}, {"formula": "ScIr", "space_group": "Pm-3m", "share_of_atoms": 0.25, "formation_energy_eV_per_atom": -1.122, "structure_is_from": "the Materials Project"}], "energy_above_that_mixture_meV_per_atom": 29}, "structure": {"cell": {"a": 3.31, "c": 13.227}, "sites": [["Sc", "2g", 0, 0, 0.1163], ["Sc", "2g", 0, 0, 0.3708], ["Ir", "1c", 0.5, 0.5, 0], ["Ga", "1d", 0.5, 0.5, 0.5], ["Ga", "2h", 0.5, 0.5, 0.243]], "relaxed_in": "r²SCAN", "before_relaxation": {"source": "a calculated one from the Alexandria database", "space_group": "P4/mmm", "cell": {"a": 3.321, "c": 13.372}, "sites": [["Sc", "2g", 0, 0, 0.1146], ["Sc", "2g", 0, 0, 0.3699], ["Ir", "1c", 0.5, 0.5, 0], ["Ga", "1d", 0.5, 0.5, 0.5], ["Ga", "2h", 0.5, 0.5, 0.2421]]}}, "notes_on_the_results": {"notes": ["DFT reaches this structure both by itself and after a learned potential has taken the relaxation's first steps. No distortion of lower symmetry was looked for, except any that an order of spins or orbitals brings, so the crystal may be unstable against one.", "In a separate calculation of its elastic constants at 0 K, a strain lowered the structure's energy, so it came out mechanically unstable. These values are for it undistorted.", "The relaxed crystal is itself among the listed phases, one from Alexandria.", "No lower state came from starting with parallel or opposed spins."]}, "run_times": {"relaxation_and_ground_state": ["The learned potential PET-MAD, first guess at the structure, which DFT may not use (8 atoms): 20 s on 4 vCPUs (AMD EPYC).", "r²SCAN single point, 10 runs: from 10 s (8 atoms, 64 k-points, spin-polarised) to 27 s (16 atoms, 128 k-points, spin-polarised, light settings) on 4 vCPUs (AMD EPYC), summing to 2.9 min.", "r²SCAN single point (16 atoms, 128 k-points, spin-polarised, light settings): 13 s on 16 vCPUs (AMD EPYC).", "r²SCAN relaxation, 2 runs (8 atoms, 288 k-points, spin-polarised, 12 steps): 35 s each on 16 vCPUs (AMD EPYC).", "r²SCAN relaxation, 2 runs (8 atoms): 10 s (98 k-points, 5 steps) and 16 s (256 k-points, 4 steps) on 4 vCPUs (AMD EPYC).", "r²SCAN single point with band energies (8 atoms, 288 k-points, bands at 169 k-points): 18 s on 4 vCPUs (AMD EPYC).", "r²SCAN single point with density of states (8 atoms, 144 k-points, 1,152-point k-mesh for the density of states): 15 s on 4 vCPUs (AMD EPYC).", "r²SCAN+SOC single point with density of states (8 atoms, 144 k-points, 1,152-point k-mesh for the density of states): 22 s on 16 vCPUs (AMD EPYC).", "Together these used 45 vCPU-minutes."]}}